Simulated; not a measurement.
{"formula": "Bi2ZrF11", "space_group": "Ibam", "property": "Bader charges", "method": {"name": "r²SCAN, with Bader's analysis of the density", "program": "our DFT code", "known_error": "In our tests on over 100 crystals, our DFT code's and VASP's mean charges of an element differed by 0.01 e in the median, and by about 0.3 e at most, in perchlorates, where our DFT code's match a calculation with all the electrons."}, "notes": ["Sites are numbered by element in the order of the structure's list, and are given only where an element's atoms differ by 0.05 e or more.", "A Bader charge is not an oxidation state: in a salt it's usually smaller, and in an alloy it also counts how the atoms share the space.", "Our own script averages the atoms' charges, and gives any maximum of the density on a bond between two like atoms of a non-metal or metalloid to those atoms.", "Electrons between the atoms, as in an electride, count as an atom's unless the density has a maximum there.", "The values leave out spin–orbit coupling."], "caution": "The crystal's structure or ground state is in some doubt; see the notes after the results.", "structure": {"cell": {"a": 8.164, "b": 10.231, "c": 10.512}, "sites": [["Bi", "8j", 0.1447, 0.316, 0], ["Zr", "4a", 0, 0, 0.25], ["F", "4d", 0.5, 0, 0], ["F", "8j", 0.1299, 0.7153, 0], ["F", "16k", 0.0948, 0.1699, 0.1509], ["F", "16k", 0.1944, 0.0642, 0.363]], "relaxed_in": "r²SCAN", "starting_structure": "a calculated one from the Alexandria database"}, "values": {"mean_charges_e": {"Bi": 2.49, "Zr": 2.93, "F": -0.72}, "charges_of_unlike_sites_e": {"F1": -0.67, "F2": -0.68, "F3": -0.74, "F4": -0.74}, "mean_basin_volumes_Å3": {"Bi": 15.5, "Zr": 9.5, "F": 14.7}}, "ground_state": {"method": "r²SCAN", "program": "our DFT code", "energy_above_hull_meV_per_atom": 83, "magnetic_order": "none"}, "notes_on_the_results": {"notes": ["The basins leave out 8% of the cell, where the density is under 0.001 electrons per bohr³.", "The remaining notes are on the crystal's structure and ground state.", "The ground state's Fermi level lies about 0.6 eV below a gap of about 4.4 eV, with 2 holes between them for every 28 atoms.", "By the formula's charges, its Bi has a partly filled s shell, so in the real crystal those ions may split into two valences and open a gap. In our tests BaBiO₃, SrBiO₃ and BiO₂ were metals with one Bi site, but had gaps in lower forms with two."]}, "run_times": {"this_property": ["Our DFT code, r²SCAN single point with Bader charges (28 atoms, 6×6×6 k-mesh): 18 s on 16 vCPUs (AMD EPYC)."]}}